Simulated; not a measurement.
{"formula": "BaIr5Si3", "space_group": "Cmcm", "property": "plasma frequency and Fermi velocity", "method": {"name": "r²SCAN", "program": "The DFT code and BoltzTraP2 26.3.1", "known_error": "In our tests on 28 metals, its plasma frequencies missed the measured ones by 13% in the median and were mostly too high, most of all in the magnets Fe and FeSn, at 1.7 and 2.6 times the measured."}, "notes": ["BoltzTraP2 interpolated the bands from 816 irreducible k-points. The sums over the Fermi surface are at 300 K, without spin–orbit coupling. The plasma frequency is Drude's, unscreened. All electrons are taken to have one mean free path λ, which isn't calculated. Correlations that make electrons heavier are left out."], "structure": {"cell": {"a": 3.948, "b": 12.55, "c": 12.405}, "sites": [["Ba", "4c", 0, 0.161, 0.25], ["Ir", "4a", 0, 0, 0], ["Ir", "8f", 0, 0.2015, 0.5665], ["Ir", "8f", 0, 0.4449, 0.1464], ["Si", "4c", 0, 0.8822, 0.25], ["Si", "8f", 0, 0.3845, 0.5358]], "relaxed_in": "r²SCAN", "starting_structure": "a calculated one from the Alexandria database"}, "values": {"plasma_frequency_eV": 2.5, "rms_fermi_velocity_1e5_m_per_s": 2.64, "resistivity_times_mean_free_path_1e-16_ohm_m2": 22.0, "lowest_plasma_frequency_eV": 1.67, "highest_plasma_frequency_eV": 3.27, "resistivity_times_mean_free_path_along_best_axis_1e-16_ohm_m2": 13.4, "resistivity_times_mean_free_path_along_worst_axis_1e-16_ohm_m2": 41.3}, "ground_state": {"method": "r²SCAN", "program": "dft", "energy_above_hull_meV_per_atom": 87, "magnetic_order": "none"}, "notes_on_the_results": {"notes": ["The plasma frequency is 3.27 eV along a, 2.31 along c and 1.67 along b, with a root mean square of 2.50. On their own k-mesh, these sums have 0.59 states per eV and atom at the Fermi level.", "The resistivity times λ is 13.4 × 10⁻¹⁶ Ω m² along a, 26.4 along c and 41.3 along b, with a harmonic mean of 22.0."]}, "run_times": {"this_property": ["r²SCAN single point with band energies, 7 runs (18 atoms, 180 k-points): from 31 s (bands at 66 k-points) to 88 s (bands at 320 k-points) on 16 vCPUs (Intel Xeon), summing to 7.4 min.", "BoltzTraP2, band interpolation and Boltzmann transport, 4 runs (18 atoms): from 3 s (8 bands, 66 irreducible k-points) to 6 s (9 bands, 816 irreducible k-points) on 4 vCPUs (Intel Xeon), summing to 15 s.", "Together these used 2.0 vCPU-hours."]}}